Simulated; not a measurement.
{"formula": "Cu2HgSiTe2Se2", "space_group": "C2", "property": "Raman spectrum", "method": {"name": "harmonic modes at Γ, from force constants by displacements in r²SCAN+rVV10, and Born charges and Raman tensors by perturbation theory in r²SCAN, with Placzek's formula for a powder's areas at 532 nm and 300 K, off resonance", "program": "The DFT code, with our own scripts for the modes, their symmetries and their areas", "known_error": "In our tests on 40 insulators, half of 110 measured Raman lines were met within 1.4%, and nine in ten within 7%."}, "notes": ["Strongest means of largest area. Widths aren't calculated, and a narrow line may stand taller.", "Only a few kinds of bond are examined in naming a mode's motion, so it may also stretch others.", "Copper's filled 3d levels lie too high in r²SCAN, which often makes the gap far too narrow, so the electrons' response may be several times too large.", "Stability away from Γ wasn't calculated.", "The values leave out spin–orbit coupling.", "The remaining notes are on the crystal's structure and ground state.", "r²SCAN+rVV10 puts Cu's and Ag's filled d levels too high, so such a compound's gap is typically 0.6 to 1.1 eV too narrow, and can close."], "caution": "Some of these results are doubtful; see the notes after them.", "values": {"lines_allowed_by_symmetry": 21, "strongest_line_cm-1": null, "strongest_line_percent_of_area": null, "strongest_line_efficiency_1e-9_per_cm_per_sr": null, "total_efficiency_1e-9_per_cm_per_sr": null, "lines": [{"frequency_cm-1": 33, "symmetry": "B", "area_percent_of_strongest": null, "kinetic_energy_and_motion": "Hg 50%, Te 21%, Cu 19%"}, {"frequency_cm-1": 35, "symmetry": "A", "area_percent_of_strongest": null, "kinetic_energy_and_motion": "Hg 45%, Te 21%, Cu 21%"}, {"frequency_cm-1": 52, "symmetry": "B", "area_percent_of_strongest": null, "kinetic_energy_and_motion": "Hg 57%, Te 18%"}, {"frequency_cm-1": 65, "symmetry": "A", "area_percent_of_strongest": null, "kinetic_energy_and_motion": "Cu 70%, Te 15%"}, {"frequency_cm-1": 89, "symmetry": "A", "area_percent_of_strongest": null, "kinetic_energy_and_motion": "Te 38%, Cu 37%, Se 16%"}, {"frequency_cm-1": 90, "symmetry": "B", "area_percent_of_strongest": null, "kinetic_energy_and_motion": "Cu 36%, Te 28%, Se 25%"}, {"frequency_cm-1": 123, "symmetry": "A", "area_percent_of_strongest": null, "kinetic_energy_and_motion": "Te 41%, Hg 25%, Cu 24%"}, {"frequency_cm-1": 124, "symmetry": "B", "area_percent_of_strongest": null, "kinetic_energy_and_motion": "Te 30%, Cu 26%, Hg 26%"}, {"frequency_cm-1": 139, "symmetry": "B", "area_percent_of_strongest": null, "kinetic_energy_and_motion": "Cu 77%, Te 17%"}, {"frequency_cm-1": 150, "symmetry": "A", "area_percent_of_strongest": null, "kinetic_energy_and_motion": "Te 47%, Se 34%, Cu 18%"}, {"frequency_cm-1": 153, "symmetry": "B", "area_percent_of_strongest": null, "kinetic_energy_and_motion": "Te 55%, Se 35%"}, {"frequency_cm-1": 161, "symmetry": "B", "area_percent_of_strongest": null, "kinetic_energy_and_motion": "Se 39%, Te 37%"}, {"frequency_cm-1": 168, "symmetry": "A", "area_percent_of_strongest": null, "kinetic_energy_and_motion": "Se 42%, Cu 30%, Te 26%"}, {"frequency_cm-1": 170, "symmetry": "A", "area_percent_of_strongest": null, "kinetic_energy_and_motion": "Te 56%, Cu 40%"}, {"frequency_cm-1": 174, "symmetry": "B", "area_percent_of_strongest": null, "kinetic_energy_and_motion": "Se 52%, Cu 38%; stretches Cu–Se"}, {"frequency_cm-1": 185, "symmetry": "A", "area_percent_of_strongest": null, "kinetic_energy_and_motion": "Se 71%, Te 18%"}, {"frequency_cm-1": 187, "symmetry": "B", "area_percent_of_strongest": null, "kinetic_energy_and_motion": "Se 47%, Cu 43%; stretches Cu–Se"}, {"frequency_cm-1": 200, "symmetry": "A", "area_percent_of_strongest": null, "kinetic_energy_and_motion": "Se 64%, Cu 35%; stretches Cu–Se"}, {"frequency_cm-1": 341, "symmetry": "B", "area_percent_of_strongest": null, "kinetic_energy_and_motion": "Si 88%"}, {"frequency_cm-1": 348, "symmetry": "A", "area_percent_of_strongest": null, "kinetic_energy_and_motion": "Si 84%; stretches Si–Se"}, {"frequency_cm-1": 390, "symmetry": "B", "area_percent_of_strongest": null, "kinetic_energy_and_motion": "Si 84%; stretches Si–Se"}], "optical_modes_by_where_symmetry_allows_them": {"Raman and infrared": "10A + 11B"}, "mean_electronic_permittivity": null}, "structure": {"cell": {"a": 12.661, "b": 5.932, "c": 5.909, "beta": 116.7}, "sites": [["Cu", "4c", 0.2499, 0, 0.2774], ["Hg", "2a", 0, 0.507, 0], ["Si", "2b", 0, 0.0332, 0.5], ["Te", "4c", 0.1391, 0.7859, 0.8607], ["Se", "4c", 0.1297, 0.2366, 0.4011]], "relaxed_in": "r²SCAN+rVV10", "starting_structure": "a calculated one from the Open Quantum Materials Database"}, "ground_state": {"method": "r²SCAN+rVV10", "program": "dft", "energy_above_hull_meV_per_atom": 31, "magnetic_order": "none"}, "notes_on_the_results": {"notes": ["In r²SCAN+rVV10 the crystal has almost no gap, so any laser would be in resonance.", "In r²SCAN+rVV10 the least direct gap is only 0.23 eV, under our limit of 0.3 eV, below which the response to a field may not be converged.", "In r²SCAN+rVV10 the least direct gap is only 0.23 eV, under our limit of 0.7 eV, below which a response of third order depends strongly on the gap, and may not be converged. So the lines' areas, the permittivity and any longitudinal frequency are unsettled, and nothing that rests on them counts as a value.", "Its lines under 50 cm⁻¹ aren't counted among the strongest, in the shares or in the efficiencies. They lie close to the laser's own line, and their areas go nearly as the inverse square of an unsure frequency. As calculated, and in percent of the strongest line above 50 cm⁻¹, those areas are 53 at 33 and 42 at 35 cm⁻¹.", "By the unsettled areas, the line of largest area above 50 cm⁻¹, at 185 cm⁻¹ and of symmetry A, has an efficiency of 31701 × 10⁻⁹ per cm and steradian, and 36% of the area of all the transverse lines above 50 cm⁻¹. Together, they have 89216 × 10⁻⁹ per cm and steradian.", "In the vibration at 185 cm⁻¹, with the largest move of an atom taken as 0.1 Å, the first-order changes of length include +0.06 Å for Si–Se (2.31 Å long), −0.09 to −0.06 Å for Cu–Se (2.40 to 2.41 Å long), +0.06 Å for Si–Te (2.53 Å long), −0.02 to +0.03 Å for Cu–Te (2.56 Å long) and +0.02 Å for Hg–Se (2.72 Å long).", "With a least direct gap of only 0.23 eV in r²SCAN+rVV10, the Raman strengths are rough, and in our test a gap of 1.2 eV gave ZnO the wrong strongest line. They grow fast as a gap narrows, so any error in the gap shows in them, and a laser of 2.33 eV that is near the real gap, or above it, gives other strengths, by resonance.", "Polar modes are given at their transverse frequencies, with only the Raman area that is scattered within about 15 cm⁻¹ of those. Their longitudinal and oblique waves scatter at other frequencies, up to 397 cm⁻¹, and are left out of the lines, the total and the shares."]}, "run_times": {"this_property": ["r²SCAN+rVV10 finite-difference Γ-point phonons with their ground state (8 atoms, 200 k-points): 3.6 min on 16 vCPUs (AMD EPYC).", "r²SCAN+rVV10 finite-difference Γ-point phonons with their ground state (8 atoms, 784 k-points): 11 min on 16 vCPUs (AMD EPYC).", "r²SCAN DFPT permittivity and Born charges with their ground state (8 atoms, 200 k-points, 9×9×9 k-mesh for the density and further k-points of its own for the field's response): 2.8 min on 16 vCPUs (AMD EPYC).", "r²SCAN DFPT Raman tensors and χ⁽²⁾ with their ground state (8 atoms, 4×4×4 k-mesh, 8×8×8 k-mesh for the density and further k-points of its own for the field's response): 37 min on 16 vCPUs (AMD EPYC).", "Together these used 14 vCPU-hours."]}}